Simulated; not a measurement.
{"formula": "CaCuMg30O32", "space_group": "P4/mmm", "property": "refractive index and optical absorption", "method": {"name": "r²SCAN by independent particles, moved to HSE06's gap, without excitons, local fields, phonons or spin–orbit coupling", "program": "dft", "known_error": "We have no test on magnets, and in our tests on 54 other crystals with direct gaps over 1.2 eV, it missed the refractive index measured below the gap by 3% on average."}, "notes": ["The onsets share the error of HSE06's gap. In our tests on nine magnetic oxides of copper, HSE06's gap was always wider than the measured one, by 1.4 eV on average.", "The remaining notes are on the crystal's structure and ground state.", "r²SCAN can choose the wrong magnetic order, or give one to a crystal that really has none."], "caution": "Some of these results are doubtful; see the notes after them.", "values": {"refractive_index_at_long_wavelengths": 1.65, "electronic_permittivity": 2.73, "refractive_index_at_589_nm": 1.66, "refractive_index_at_589_nm_by_polarisation": {"across c": 1.66, "along c": 1.67}, "birefringence_at_long_wavelengths": 0.009, "birefringence_at_589_nm": 0.011, "abbe_number": 75, "onset_of_direct_absorption_at_1_per_μm_eV": 4.57, "onset_above_band_gap_eV": 0.87, "onset_of_direct_absorption_at_10_per_μm_eV": 4.62, "direct_absorption_at_589_nm_per_μm": 0, "efficiency_of_an_ideal_solar_cell_0.5_μm_thick_by_direct_absorption_percent": 0.0}, "structure": {"cell": {"a": 8.48, "c": 8.411}, "sites": [["Ca", "1a", 0, 0, 0], ["Cu", "1b", 0, 0, 0.5], ["Mg", "1c", 0.5, 0.5, 0], ["Mg", "1d", 0.5, 0.5, 0.5], ["Mg", "2e", 0, 0.5, 0.5], ["Mg", "2f", 0, 0.5, 0], ["Mg", "4j", 0.253, 0.253, 0], ["Mg", "4k", 0.2497, 0.2497, 0.5], ["Mg", "8s", 0.2543, 0, 0.2543], ["Mg", "8t", 0.2504, 0.5, 0.2506], ["O", "2g", 0, 0, 0.2674], ["O", "2h", 0.5, 0.5, 0.2502], ["O", "4i", 0, 0.5, 0.2509], ["O", "4l", 0.2616, 0, 0], ["O", "4m", 0.2588, 0, 0.5], ["O", "4n", 0.2521, 0.5, 0], ["O", "4o", 0.2513, 0.5, 0.5], ["O", "8r", 0.2495, 0.2495, 0.25]], "relaxed_in": "r²SCAN", "starting_structure": "a calculated one from the Materials Project"}, "ground_state": {"method": "r²SCAN", "program": "dft", "energy_above_hull_meV_per_atom": 23, "magnetic_order": "antiferromagnetic"}, "notes_on_the_results": {"notes": ["Every transition is moved up by 2.59 eV, which makes the least direct gap 3.73 eV, as in HSE06. The band gap in HSE06 is 3.69 eV, and without phonons nothing is absorbed between the two. The calculated cell, of 128 atoms, is nearly 64 copies of a smaller one, whose bands it folds together, so the least direct gap here may be an indirect gap of that smaller cell.", "The transition across r²SCAN's least direct gap is forbidden or nearly so: its Kane energy 2|p|²/m is under 0.01 eV. No transition at that point up to 3.0 eV higher has a mean Kane energy of 1 eV.", "Direct absorption that is under 1 per μm, but can still matter in a thick piece, begins at the least direct gap of 3.73 eV.", "Some polarisation reaches 1 per μm at 4.56 eV, and each has done so by 5.26 eV. But they don't all reach it at once until 5.53 eV. By axis, it is first reached at 5.25 eV across c and 4.56 eV along c.", "Up to 11 eV, the mean ε₂, smoothed by 0.1 eV, has peaks of 0.17 at 4.6 eV and 0.23 at 6.6 eV.", "The shift exceeds the gap that it corrects, so the strength of the absorption near the edge is uncertain. Where that absorption is strong, the index is uncertain too, even at long wavelengths. In a magnet one shift for all transitions is crude, and those within an ion's own shell, which colour many such crystals, are missing.", "The remaining notes are on the crystal's structure and ground state.", "Without a U, the gap in r²SCAN of a compound with moments on an open d shell can be several times too narrow."]}, "run_times": {"this_property": ["HSE06 single point with band energies (128 atoms, 4 k-points, bands at 3 k-points, spin-polarised): 2.6 min on 32 vCPUs (Intel Xeon).", "r²SCAN single point with independent-particle optics (128 atoms, 75 k-points, 829 bands, k·p interpolation between the k-points, spin-polarised): 6.4 min on 16 vCPUs (AMD EPYC).", "r²SCAN single point with independent-particle optics (128 atoms, 75 k-points, 1 k-point for the optics, 161 empty bands, spin-polarised): 8.0 min on 16 vCPUs (AMD EPYC).", "Together these used 5.2 vCPU-hours."]}}